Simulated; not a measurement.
{"title": "HF replacing NH₂ on (*O)₃Si(NH₂), on α-cristobalite SiO₂(101) with 4.9 NH₂ per nm²", "sort": "exchange of an end group", "process": "chemical etching, by neutral molecules or atoms in a vacuum, with no ions, light or solvent", "equation": "(*O)₃Si(NH₂) + HF(g) → (*O)₃SiF + NH₃(g)", "notation": "A star marks an atom that is bound to the rest of the solid, a dot a dangling bond, and (g) one molecule or atom in the gas.", "surface": "α-cristobalite SiO₂(101) with 4.9 NH₂ per nm².", "molecules": ["HF, hydrogen fluoride"], "series": [{"series": "A molecule breaks one of a surface atom's bonds (the proton's relay: none; the surface: α-cristobalite SiO₂(101) with 4.9 NH₂ per nm²; the site: 1; the bond: to NH₂; the atom's end groups: (NH₂); the atom's bonds to the solid: 3)", "what_changes": "the etchant", "here": "HF"}, {"series": "A molecule breaks one of a surface atom's bonds (the etchant: HF; the surface: α-cristobalite SiO₂(101) with 4.9 NH₂ per nm²; the site: 1; the bond: to NH₂; the atom's end groups: (NH₂); the atom's bonds to the solid: 3)", "what_changes": "the proton's relay", "here": "none"}, {"series": "A molecule breaks one of a surface atom's bonds (the etchant: HF; the proton's relay: none; the atom's end groups: (NH₂); the atom's bonds to the solid: 3; the kind of bond: an end group's)", "what_changes": "the surface and its site", "here": "α-cristobalite SiO₂(101) with 4.9 NH₂ per nm²; site 1; (*O)₃Si(NH₂); bond to NH₂"}], "method": {"slab": "The slab was cut from the bulk crystal, with two sheets of tetrahedra. Its lowest layers are held at the bulk's places, and their cut bonds are capped with H. Its top was annealed with the learned potential PET-MAD-S 1.6, and r²SCAN+rVV10 then chose among several forms. For this record DFT relaxed all but the 40 held atoms of the slab's 120 (Si₃₂N₈H₂₄O₅₆), in a periodic cell of 12.86 by 12.86 Å at 99° (1.63 nm²) that is 25 Å high. The cell's sides and the held atoms' places were set beforehand, with our DFT code, another plane-wave PAW code.", "dft": "Plane-wave PAW DFT in VASP 6.6.1, with a cutoff of 500 eV, the Γ point alone, Gaussian smearing of 0.01 eV and a dipole correction. Each gas is one molecule in a box, at the same cutoff. The PAW datasets are VASP's F_GW_new, H_GW, N_GW_new, O_GW_new and Si, whose projectors are applied in real space on slabs. Structures were converged on r²SCAN+rVV10's own forces, to 0.03 eV/Å unless a doubt says otherwise, by our optimiser, in which a learned potential only chooses the next point. Each energy is then a single point from a fresh start, with its total moment held at a whole number. Where a closed shell on a slab had orbitals that polarise easily, or a narrow gap, a start with opposed moments was tried too, and a triplet if that won, if the gap was narrow or, in r²SCAN+rVV10, if one atom had filled and empty levels close together. A molecule with a small gap was tried at other total moments. Other methods began from r²SCAN+rVV10's moments, and on a slab kept an open shell's total. The lowest state is given, and that search can miss a lower one. The values in HSE06-D3(BJ), rev-vdW-DF2 and RPBE are such single points on r²SCAN+rVV10's structures, and not those methods' own minima or saddles. RPBE has no dispersion term, so can put a state that dispersion binds, as it does a large adsorbed molecule, far too high. Short launches in RPBE start each run, seed its spins, and print the charges of r²SCAN+rVV10's orbitals, which they then hold still. Their energies and forces, of which VASP can warn, aren't used. HSE06's exact exchange is on VASP's coarser grid (PRECFOCK = Fast), which by an estimate puts about 1% of such cases off by 0.02 to 0.05 eV, or over 10% of a small value.", "search": "Paths were searched with the potential PET-MAD (PET-MAD-S 1.6, learned from r²SCAN without spin), with D3(BJ) added. From 1 choice of reacting atoms it relaxed 168 poses with the bonds half made, tried to climb from 18 of them to saddles, and drove the bonds from 16 other starts, and found 34 paths, repeats included. 2 of the lowest paths were then tried in DFT. The record gives one that runs downhill from the gas if there is one, and otherwise the lowest, preferring those without side reactions. Each saddle has a negative curvature in DFT, and was followed down on both sides. A lower path, or another reaction altogether, may exist. Any barrier between the gas and the path's start wasn't searched for in DFT. Beside those counts, a second search from 29 new starts, with another learned potential, offered DFT one further path. The path that is given came from it. The lowest product was also sought by a second search, from new starts. Adsorbed forms were then sought again, by 113 relaxations on PET-MAD, this time also keeping those in which a proton passes to a base. Some began on the nearby NH₂ groups, which was only tried for hydrogen halides. DFT relaxed 1 of the new forms.", "clusters": "A value “on a cluster” is the slab's in HSE06-D3(BJ), plus the named method's less HSE06-D3(BJ)'s on H6FNO3Si, which is cut from each structure around the reacting atoms, with H on its 3 cut bonds. A gas is its own cluster. Those runs are PySCF's, all-electron and scalar-relativistic (X2C), with density fitting and no counterpoise correction. The functionals are in x2c-TZVPPall with added diffuse functions, and the VV10 and rVV10 terms are evaluated on densities that were converged without them. CCSD(T) is on restricted Hartree–Fock orbitals in x2c-TZVPPall, with a frozen core, and without the empty natural orbitals that MP2 and HSE06 hardly fill. MP2 adds those orbitals and the step to x2c-QZVPPall with diffuse functions, without extrapolating. Whatever the cluster leaves out, such as most of a molecule's binding by dispersion, stays the hybrid's. As a test of the cut, the change from r²SCAN+rVV10 to HSE06-D3(BJ) in the barrier differs by 0.01 eV between cluster and slab, or 1% of that value. In six steps of deposition, ωB97M-V's values on a cluster lay a mean 0.07 eV (6%) from its values on the whole slab in our DFT code, mostly binding more, and 0.19 eV (25%) for one adsorption.", "zero_point_terms": "They are harmonic, from the vibrations of 9 atoms at and around the reacting bonds, with all the others held. DFT's are from central differences of 0.03 Å, which soften the turning of an X–H, so that a free H₂'s or HF's reads up to about 200i cm⁻¹. "}, "known_errors": ["Where 17 saddles from the same search were set against experiments, mostly for small molecules on silicon and metals, r²SCAN+rVV10's energy from the gas was off by 0.38 eV on average (70% of their mean size), and too low in 16. Against seven measured activation energies of eliminations from silanes, halodisilanes and germanes in the gas, r²SCAN+rVV10 with zero-point terms was off by 0.18 eV on average (8%), and missed our mark on the changes between like reactions (0.28 eV off, or about 100% of their mean size). On those molecules ωB97M-V (7%) and CCSD(T) (5%) met our marks. The highest step of one atom's removal didn't predict the measured activation energies of eight whole etches of Si and SiO₂, and missed our mark. Three of those, all by halogens or their atoms, had a stage for which no path to a stable product was found, and the other five were off by 0.8 eV on average (about 80%). These checks, and any counts of repeated searches, are from calculations in our DFT code, another code. The quickest 26 of 28 steps that were searched afresh in both codes had the same sort of outcome, though in one a search found only a part of the path. Their r²SCAN+rVV10 barriers and other energies differed by a mean 0.018 eV (under 2%), and by at most 0.05 eV but for two reaction energies (0.13 and 0.28 eV), whose searches probably found different products. The other 2 weren't compared.", "In a random 44 steps with a whole barrier, a harder search from another seed moved that by a mean 0.04 eV (3%), and lowered no highest saddle by over 0.05 eV, but in two it found only a barrier 0.3 or 0.5 eV (5 or 48%) higher. Of eight with a partial or stray path, it lowered one by 1.05 eV (75% of those barriers' mean). Of 11 with no barrier, it gave a saddle in one. ", "Energies are electronic ones, extrapolated to no smearing, with no zero-point, thermal or entropy terms and no spin–orbit coupling. They hold for this slab and coverage, and the slab's size wasn't varied for this case.", "A lower adsorbed form may still lie nearby. "], "doubts": ["Some of these results are doubtful; see the notes after them."], "reacting_bonds": {"mechanism_searched": "The reacting Si atom gains F, and the N atom from which it parts gains H.", "site_and_mechanism": "directly", "bonds_to_form": ["Si81–F121", "N109–H122"], "bonds_to_break": ["F121–H122", "Si81–N109"]}, "outcome": "Two saddles were found on the path.", "values": [{"quantity": "barrier", "definition": "The energy of saddle 1 less that of the path's start. It's the path's largest rise from a minimum to a later saddle.", "eV": {"r²SCAN+rVV10": 0.91, "CCSD(T) on a cluster": 1.07, "HSE06-D3(BJ)": 1.0, "rev-vdW-DF2": 0.86, "RPBE": 1.0, "ωB97M-V on a cluster": 0.97}, "agreement": "The slab's 3 methods with dispersion span 0.14 eV, or 15% of r²SCAN+rVV10's value.", "zero_point_term_to_add_eV": {"r²SCAN+rVV10": -0.03}}, {"quantity": "saddle's energy from the gas", "definition": "The energy of saddle 1 less that of the reactants apart. It's negative where the saddle lies below the gas's level.", "eV": {"r²SCAN+rVV10": 0.22, "CCSD(T) on a cluster": 0.49, "HSE06-D3(BJ)": 0.34, "rev-vdW-DF2": 0.21, "RPBE": 0.53, "ωB97M-V on a cluster": 0.36}, "agreement": "The slab's 3 methods with dispersion agree on the sign, and span 0.13 eV, or 59% of r²SCAN+rVV10's value. RPBE, without dispersion, has the same sign as r²SCAN+rVV10.", "zero_point_term_to_add_eV": {"r²SCAN+rVV10": 0.07}}, {"quantity": "reverse barrier", "definition": "The energy of saddle 1 less that of the path's end. It's the largest such rise on the way back from the path's end.", "eV": {"r²SCAN+rVV10": 1.3, "CCSD(T) on a cluster": 1.54, "HSE06-D3(BJ)": 1.33, "rev-vdW-DF2": 1.14, "RPBE": 1.42, "ωB97M-V on a cluster": 1.38}, "agreement": "The slab's 3 methods with dispersion span 0.19 eV, or 15% of r²SCAN+rVV10's value.", "zero_point_term_to_add_eV": {"r²SCAN+rVV10": -0.04}}, {"quantity": "adsorption energy", "definition": "The energy of the path's start less that of the reactants apart. It's negative where the gas binds, before it reacts. Only places near the reacting sites were searched.", "eV": {"r²SCAN+rVV10": -0.7, "CCSD(T) on a cluster": -0.58, "HSE06-D3(BJ)": -0.66, "rev-vdW-DF2": -0.66, "RPBE": -0.47, "ωB97M-V on a cluster": -0.61}, "agreement": "The slab's 3 methods with dispersion agree on the sign, and span 0.04 eV, or 6% of r²SCAN+rVV10's value. RPBE, without dispersion, has the same sign as r²SCAN+rVV10.", "zero_point_term_to_add_eV": {"r²SCAN+rVV10": 0.1}}, {"quantity": "reaction energy", "definition": "The energy of the products apart less that of the reactants apart. It's negative where the step releases energy. The surface after was relaxed from this path's end, and may not be in its lowest form.", "eV": {"r²SCAN+rVV10": -0.71, "CCSD(T) on a cluster": -0.68, "HSE06-D3(BJ)": -0.62, "rev-vdW-DF2": -0.59, "RPBE": -0.78, "ωB97M-V on a cluster": -0.65}, "agreement": "The slab's 3 methods with dispersion agree on the sign, and span 0.12 eV, or 17% of r²SCAN+rVV10's value. RPBE, without dispersion, has the same sign as r²SCAN+rVV10.", "zero_point_term_to_add_eV": {"r²SCAN+rVV10": 0.04}}, {"quantity": "reaction energy to the lowest product found", "definition": "The same equation's energy, to the lowest product of a separate search over sites and conformers, which a learned potential proposed and DFT relaxed. No path to that product was calculated. This case's series take this value. Its route or site: directly. In it Si81 is bonded to F121, O78, O85 and O57; F121 is bonded to Si81.", "eV": {"r²SCAN+rVV10": -0.85, "HSE06-D3(BJ)": -0.76, "rev-vdW-DF2": -0.75, "RPBE": -0.91}, "agreement": "The slab's 3 methods with dispersion agree on the sign, and span 0.10 eV, or 12% of r²SCAN+rVV10's value. RPBE, without dispersion, has the same sign as r²SCAN+rVV10."}, {"quantity": "reaction energy before anything leaves", "definition": "The energy of the path's end less that of the reactants apart.", "eV": {"r²SCAN+rVV10": -1.08, "CCSD(T) on a cluster": -1.05, "HSE06-D3(BJ)": -0.99, "rev-vdW-DF2": -0.93, "RPBE": -0.89, "ωB97M-V on a cluster": -1.02}, "agreement": "The slab's 3 methods with dispersion agree on the sign, and span 0.15 eV, or 14% of r²SCAN+rVV10's value. RPBE, without dispersion, has the same sign as r²SCAN+rVV10.", "zero_point_term_to_add_eV": {"r²SCAN+rVV10": 0.11}}, {"quantity": "desorption energy of what leaves", "definition": "The energy of the products apart less that of the path's end. It includes the surface's relaxation afterwards, and no barrier to it was searched for.", "eV": {"r²SCAN+rVV10": 0.37, "CCSD(T) on a cluster": 0.37, "HSE06-D3(BJ)": 0.37, "rev-vdW-DF2": 0.35, "RPBE": 0.11, "ωB97M-V on a cluster": 0.37}, "agreement": "The slab's 3 methods with dispersion agree on the sign, and span 0.02 eV, or 5% of r²SCAN+rVV10's value. RPBE, without dispersion, has the same sign as r²SCAN+rVV10.", "zero_point_term_to_add_eV": {"r²SCAN+rVV10": -0.07}}], "rate_constants": {"about": "log₁₀ of rates in s⁻¹ over one saddle at one site, by harmonic transition-state theory. Each takes its method's energies, and r²SCAN+rVV10's quantum vibrations of the atoms that the zero-point terms cover, with those under 50 cm⁻¹ raised to that. The spread is that of the methods with dispersion. It isn't the whole error, since tunnelling, other paths, anharmonic motion and the other atoms' entropy are left out. None is given where a barrier is too low for the theory, or from a molecule that the method binds by under 3kT. They haven't been checked against measurements, and aren't rates of growth or etching.", "tables": [{"of": "From the gas over saddle 1. It's for a free site and an ideal gas at 1 Torr, and holds while adsorbed molecules mostly desorb again. None is given where they would mostly fill the site.", "rates": [{"celsius": 25, "log10_per_second": {"r²SCAN+rVV10": null, "CCSD(T) on a cluster": -6.6, "HSE06-D3(BJ)": null, "rev-vdW-DF2": null, "RPBE": -7.3, "ωB97M-V on a cluster": -4.4}}, {"celsius": 250, "log10_per_second": {"r²SCAN+rVV10": -0.2, "CCSD(T) on a cluster": -2.8, "HSE06-D3(BJ)": -1.4, "rev-vdW-DF2": -0.1, "RPBE": -3.2, "ωB97M-V on a cluster": -1.6}, "spread_in_decades": 2.7}, {"celsius": 600, "log10_per_second": {"r²SCAN+rVV10": 0.8, "CCSD(T) on a cluster": -0.8, "HSE06-D3(BJ)": 0.0, "rev-vdW-DF2": 0.8, "RPBE": -1.1, "ωB97M-V on a cluster": -0.1}, "spread_in_decades": 1.6}]}, {"of": "From the path's start over saddle 1. The molecule can desorb instead, so this doesn't rank gases by how readily they react.", "rates": [{"celsius": 25, "log10_per_second": {"r²SCAN+rVV10": -2.8, "CCSD(T) on a cluster": -5.4, "HSE06-D3(BJ)": -4.3, "rev-vdW-DF2": -2.0, "RPBE": -4.3, "ωB97M-V on a cluster": -3.7}, "spread_in_decades": 3.4}, {"celsius": 250, "log10_per_second": {"r²SCAN+rVV10": 3.7, "CCSD(T) on a cluster": 2.2, "HSE06-D3(BJ)": 2.8, "rev-vdW-DF2": 4.1, "RPBE": 2.8, "ωB97M-V on a cluster": 3.1}, "spread_in_decades": 1.9}, {"celsius": 600, "log10_per_second": {"r²SCAN+rVV10": 7.1, "CCSD(T) on a cluster": 6.2, "HSE06-D3(BJ)": 6.6, "rev-vdW-DF2": 7.4, "RPBE": 6.6, "ωB97M-V on a cluster": 6.8}, "spread_in_decades": 1.2}]}, {"of": "Backwards from the path's end over saddle 1. The molecule can desorb instead, so this doesn't rank gases by how readily they react.", "rates": [{"celsius": 25, "log10_per_second": {"r²SCAN+rVV10": -9.3, "CCSD(T) on a cluster": -13.5, "HSE06-D3(BJ)": -10.0, "rev-vdW-DF2": -6.7, "RPBE": null, "ωB97M-V on a cluster": -10.8}, "spread_in_decades": 6.8}, {"celsius": 250, "log10_per_second": {"r²SCAN+rVV10": -0.5, "CCSD(T) on a cluster": -2.8, "HSE06-D3(BJ)": -0.8, "rev-vdW-DF2": 1.0, "RPBE": null, "ωB97M-V on a cluster": -1.3}, "spread_in_decades": 3.8}, {"celsius": 600, "log10_per_second": {"r²SCAN+rVV10": 4.2, "CCSD(T) on a cluster": 2.8, "HSE06-D3(BJ)": 4.0, "rev-vdW-DF2": 5.1, "RPBE": null, "ωB97M-V on a cluster": 3.7}, "spread_in_decades": 2.3}]}]}, "notes": ["Where two minima follow each other on the path, the saddle between them wasn't located. They can differ in conformation or in bonding."], "states": {"about": "All of these are r²SCAN+rVV10's, unless a key names another method. An atom's number is its place in the cell, and a bonded neighbour is any atom within about 1.3 times the sum of the covalent radii, which at a saddle can be a mere contact. Energies count from the surface before the step, with any arriving gas far away. An imaginary wavenumber is from DFT's curvature along a direction that the optimiser's model gave, so its size is roughly a lower limit. Stiff vibrations are the harmonic ones above 1300 cm⁻¹, of the atoms around the reacting bonds alone. A slab's gap and edges are those of the whole thin slab at its k-points, surface states and underside included, so they aren't the material's own. Where a molecule has no bound empty level, its LUMO is a state of its box. The dipole is the whole cell's, and is positive where its positive end is on top. Bader's charges are from VASP's smooth valence density, in basins that critic2 found, and in tests lay up to 0.23 e from those of our DFT code (about 6% of Si's, and 10% of H's). ", "in_order": [{"state": "the surface before the step", "is": "a minimum", "lengths_Å": {"Si81–N109": 1.71}, "stiff_vibrations_per_cm": [1560, 3468, 3613], "bonded_neighbours_Å": {"Si81": "O78 1.62, O85 1.62, O57 1.63, N109 1.71", "N109": "H117 1.01, H113 1.02, Si81 1.71"}, "bader_charges_e": {"Si81": 3.21, "N109": -1.69}, "gap_eV": {"r²SCAN+rVV10": 5.43, "HSE06-D3(BJ)": 6.05}, "band_edges_from_the_vacuum_eV": {"r²SCAN+rVV10": {"highest_filled": -5.93, "lowest_empty": -0.5}, "HSE06-D3(BJ)": {"highest_filled": -6.7, "lowest_empty": -0.64}}, "dipole_e_Å": 1.29}, {"state": "the arriving gas", "is": "a molecule of HF", "lengths_Å": {"F121–H122": 0.92}, "stiff_vibrations_per_cm": [4055], "bonded_neighbours_Å": {"F121": "H122 0.92", "H122": "F121 0.92"}, "bader_charges_e": {"F121": -0.77, "H122": 0.77}, "homo_lumo_gap_eV": {"r²SCAN+rVV10": 9.72, "HSE06-D3(BJ)": 10.73}}, {"state": "the path's start", "is": "a minimum", "energy_eV": -0.7, "lengths_Å": {"Si81–F121": 3.52, "N109–H122": 1.62, "F121–H122": 0.98, "Si81–N109": 1.73}, "stiff_vibrations_per_cm": [1563, 2872, 3364, 3554], "bonded_neighbours_Å": {"Si81": "O78 1.61, O85 1.61, O57 1.62, N109 1.73", "N109": "H117 1.01, H113 1.02, Si81 1.73", "F121": "H122 0.98", "H122": "F121 0.98"}, "bader_charges_e": {"Si81": 3.21, "N109": -1.64, "F121": -0.81, "H122": 0.72, "sum over the atoms from the gas": -0.09}, "gap_eV": {"r²SCAN+rVV10": 5.16, "HSE06-D3(BJ)": 5.82}, "dipole_e_Å": 0.88}, {"state": "saddle 1", "is": "a saddle", "energy_eV": 0.22, "lengths_Å": {"Si81–F121": 2.24, "N109–H122": 1.13, "F121–H122": 1.35, "Si81–N109": 1.81}, "angles_deg": {"H122–F121–Si81": 67, "N109–Si81–F121": 68, "F121–H122–N109": 135, "Si81–N109–H122": 89}, "imaginary_wavenumber_per_cm": 460, "stiff_vibrations_per_cm": [1492, 1612, 2206, 3229, 3487], "bonded_neighbours_Å": {"Si81": "O78 1.61, O85 1.61, O57 1.66, N109 1.81, F121 2.24", "N109": "H117 1.02, H113 1.03, H122 1.13, Si81 1.81", "F121": "Si81 2.24", "H122": "N109 1.13"}, "bader_charges_e": {"Si81": 3.22, "N109": -1.61, "F121": -0.81, "H122": 0.6}, "gap_eV": {"r²SCAN+rVV10": 5.27, "HSE06-D3(BJ)": 5.95}, "dipole_e_Å": 1.04}, {"state": "intermediate 1", "is": "a minimum", "energy_eV": -0.73, "lengths_Å": {"Si81–F121": 1.68, "N109–H122": 1.02, "F121–H122": 2.18, "Si81–N109": 1.92}, "stiff_vibrations_per_cm": [1417, 1647, 1671, 3034, 3180, 3517], "bonded_neighbours_Å": {"Si81": "O78 1.64, O85 1.65, O57 1.73, F121 1.68, N109 1.92", "N109": "H122 1.02, H117 1.03, H113 1.04, Si81 1.92", "F121": "Si81 1.68", "H122": "N109 1.02"}, "bader_charges_e": {"Si81": 3.25, "N109": -1.5, "F121": -0.87, "H122": 0.47}, "gap_eV": {"r²SCAN+rVV10": 5.29, "HSE06-D3(BJ)": 5.88}, "dipole_e_Å": 1.32}, {"state": "intermediate 2", "is": "a minimum", "energy_eV": -0.65, "lengths_Å": {"Si81–F121": 1.65, "N109–H122": 1.02, "F121–H122": 2.62, "Si81–N109": 1.96}}, {"state": "saddle 2", "is": "a saddle", "energy_eV": -0.31, "lengths_Å": {"Si81–F121": 1.6, "N109–H122": 1.01, "F121–H122": 2.33, "Si81–N109": 2.69}, "angles_deg": {"H122–F121–Si81": 97, "N109–Si81–F121": 63, "F121–H122–N109": 83, "Si81–N109–H122": 97}, "stiff_vibrations_per_cm": [1602, 1651, 3462, 3588, 3606], "bonded_neighbours_Å": {"Si81": "F121 1.60, O78 1.62, O57 1.62, O85 1.62", "N109": "H117 1.01, H122 1.01, H113 1.01", "F121": "Si81 1.60", "H122": "N109 1.01"}, "bader_charges_e": {"Si81": 3.26, "N109": -1.26, "F121": -0.86, "H122": 0.42}, "gap_eV": {"r²SCAN+rVV10": 4.99, "HSE06-D3(BJ)": 5.68}, "dipole_e_Å": 0.98}, {"state": "the path's end", "is": "a minimum", "energy_eV": -1.08, "lengths_Å": {"Si81–F121": 1.59, "N109–H122": 1.02, "F121–H122": 2.7, "Si81–N109": 4.29}, "stiff_vibrations_per_cm": [1643, 1675, 3395, 3523, 3576], "bonded_neighbours_Å": {"Si81": "F121 1.59, O78 1.60, O57 1.61, O85 1.61", "N109": "H113 1.01, H117 1.01, H122 1.02", "F121": "Si81 1.59", "H122": "N109 1.02"}, "bader_charges_e": {"Si81": 3.26, "N109": -1.28, "F121": -0.85, "H122": 0.45}, "gap_eV": {"r²SCAN+rVV10": 4.79, "HSE06-D3(BJ)": 5.44}, "dipole_e_Å": 1.02}, {"state": "the surface after the step", "is": "a minimum", "lengths_Å": {"Si81–F121": 1.59}, "bonded_neighbours_Å": {"Si81": "F121 1.59, O78 1.61, O57 1.61, O85 1.61", "F121": "Si81 1.59"}, "bader_charges_e": {"Si81": 3.26, "F121": -0.85}, "gap_eV": {"r²SCAN+rVV10": 5.24, "HSE06-D3(BJ)": 5.9}, "band_edges_from_the_vacuum_eV": {"r²SCAN+rVV10": {"highest_filled": -5.96, "lowest_empty": -0.71}, "HSE06-D3(BJ)": {"highest_filled": -6.74, "lowest_empty": -0.84}}, "dipole_e_Å": 0.92}, {"state": "the leaving gas", "is": "a molecule of NH₃", "lengths_Å": {"N109–H122": 1.01}, "stiff_vibrations_per_cm": [1661, 1664, 3447, 3570, 3571], "bonded_neighbours_Å": {"N109": "H113 1.01, H122 1.01, H117 1.01", "H122": "N109 1.01"}, "bader_charges_e": {"N109": -1.21, "H122": 0.41}, "homo_lumo_gap_eV": {"r²SCAN+rVV10": 6.21, "HSE06-D3(BJ)": 6.75}}]}, "structures": {"about": "Positions in Å of the reacting groups and the atoms that hold them, with the vacuum along +z. The minima and saddles are r²SCAN+rVV10's. The slab is periodic in its plane, so two bonded atoms may be printed a cell apart.", "the path's start": "O57 5.31 11.10 11.75; O78 3.82 13.18 12.35; Si81 5.11 12.33 12.79; O85 6.44 13.24 12.86; N109 4.72 11.84 14.40; H113 3.82 11.36 14.44; H117 5.43 11.33 14.93; F121 3.86 13.95 15.65; H122 4.24 13.17 15.19", "saddle 1": "O57 5.32 11.16 11.74; O78 3.80 13.15 12.38; Si81 5.12 12.37 12.86; O85 6.53 13.14 12.85; N109 4.74 11.34 14.31; H113 3.75 11.05 14.25; H117 5.34 10.54 14.48; F121 4.82 13.59 14.72; H122 4.79 12.26 14.96", "saddle 2": "O57 5.49 11.10 11.93; O78 3.90 13.10 12.48; Si81 5.25 12.33 12.96; O85 6.53 13.31 12.81; N109 3.85 10.40 14.19; H113 3.13 10.91 14.70; H117 3.41 9.55 13.85; F121 5.32 12.30 14.55; H122 4.57 10.11 14.84", "the path's end": "O57 5.34 11.06 11.73; O78 3.83 13.11 12.39; Si81 5.16 12.28 12.76; O85 6.45 13.24 12.84; N109 3.29 9.92 15.83; H113 3.89 10.67 16.17; H117 3.15 9.28 16.59; F121 4.99 11.72 14.23; H122 3.84 9.44 15.11"}, "notes_on_the_results": {"doubts": ["Its top sheet keeps the crystal's tilts. In r²SCAN+rVV10 another pattern of tilts is lower, by 9 meV for each NH₂."]}, "run_times": ["search for the step's paths with the learned potential PET-MAD and D3(BJ) (122 atoms): 2,830 s on 16 vCPUs (AMD EPYC).", "starts for a second search with the learned potential PET-MAD and D3(BJ) (122 atoms): 389 s on 8 vCPUs (AMD EPYC).", "searches for saddles and their ends with a learned potential, and not DFT (122 atoms): 43 s on one shared H100.", "single points on a second search's paths with the learned potential PET-MAD and D3(BJ) (122 atoms): 139 s on 4 vCPUs (AMD EPYC).", "search for the lowest product with the learned potential PET-MAD and D3(BJ) (122 atoms): 428 s on 16 vCPUs (AMD EPYC).", "first guesses at the step's saddles with the learned potential PET-MAD and D3(BJ) (122 atoms): 294 s on 16 vCPUs (Intel Xeon).", "relaxations with a learned potential, and not DFT (118 atoms): 12 s on one shared H100.", "checks of the proposed structures with the learned potential PET-MAD and D3(BJ) (122 atoms): 41 s on 8 vCPUs (Intel Xeon).", "search for adsorbed complexes with the learned potential PET-MAD and D3(BJ) (122 atoms): 632 s on 16 vCPUs (AMD EPYC).", "single points of a molecule or a capped cluster in HSE06-D3(BJ), ωB97M-V, r²SCAN+rVV10, in a triple-zeta basis, in PySCF, 9 runs (2 to 12 atoms): 10 to 73 s each on 8 vCPUs (AMD EPYC, Intel Xeon).", "CCSD(T) of a molecule or a capped cluster in a triple-zeta basis, with MP2 in a quadruple-zeta one, in PySCF, 9 runs (2 to 12 atoms): 8 to 142 s each on 8 vCPUs (AMD EPYC, Intel Xeon)."]}